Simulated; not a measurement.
{"formula": "SnNbMoO6", "space_group": "P4_2nm", "property": "band gap", "method": {"name": "HSE06, without phonons or spin–orbit coupling", "program": "dft", "known_error": "In our one test on a magnet of a 4d or 5d metal HSE06's gap was about 2 eV wider than the measured one, and in 44 magnetic insulators of 3d metals it missed by 0.7 eV on average."}, "notes": ["HSE06's band edges were sought on its k-mesh, at points where the ground state's bands lie at or near their edges, and where its own levels pointed to a narrower gap. So a place that symmetry doesn't fix is usually taken from those bands, and is only rough.", "Spin–orbit coupling, which is left out, may change this gap.", "An atomic sphere holds only a third to three quarters of a 4d or 5d ion's spin.", "Coordinates of k are in the reciprocal axes of the conventional cell.", "The remaining notes are on the crystal's structure and ground state.", "The gap in r²SCAN+U may be too narrow, but a U on Mo or W can also open a gap in a crystal that is really a metal.", "r²SCAN+U can choose the wrong magnetic order, or give one to a crystal that really has none."], "caution": "Some of these results are doubtful; see the notes after them.", "structure": {"cell": {"a": 4.781, "c": 9.5}, "sites": [["Sn", "2a", 0, 0, 0], ["Nb", "2a", 0, 0, 0.3359], ["Mo", "2a", 0, 0, 0.6672], ["O", "4c", 0.1876, 0.1876, 0.1716], ["O", "4c", 0.196, 0.196, 0.4889], ["O", "4c", 0.202, 0.202, 0.8376]], "relaxed_in": "r²SCAN+U (U = 2.7 eV on Mo)", "starting_structure": "a calculated one from the Alexandria database"}, "values": {"band_gap_eV": 1.67, "gap_type": "indirect, but nearly direct", "valence_top_at": "near k = (0.18, 0.18, 0.49)", "conduction_bottom_at": "near k = (0.28, 0.28, 0.5)", "least_direct_gap_eV": 1.69, "least_direct_gap_at": "near k = (0.28, 0.28, 0.5)", "band_gap_with_spin_orbit_eV": null, "sizes_of_the_largest_moments_within_atomic_spheres_μB": {"Mo": 1.71}}, "ground_state": {"method": "r²SCAN+U", "program": "dft", "energy_above_hull_meV_per_atom": 16, "band_gap_eV": 1.57, "band_gap_with_spin_orbit_eV": 1.57, "magnetic_order": "antiferromagnetic"}, "notes_on_the_results": {"notes": ["At their nearest, the two edges' k-points lie 0.19 Å⁻¹ apart.", "HSE06 can hold up moments and open a false gap in a compound of a 4d or 5d metal that is really a metal, as many ruthenates and molybdates are.", "HSE06 with spin–orbit coupling isn't set up here for magnets. The change that the coupling makes in r²SCAN+U would leave a gap of 1.67 eV, but what it does to this partly filled shell there needn't hold in HSE06."]}, "run_times": {"this_property": ["HSE06 single point with band energies (18 atoms, 75 k-points, bands at 9 k-points, spin-polarised): 87 s on 16 vCPUs (AMD EPYC).", "PBEsol+U single point (18 atoms, 18 k-points, spin-polarised): 15 s on 4 vCPUs (AMD EPYC).", "HSE06 single point (18 atoms, 75 k-points, spin-polarised): 2.5 min on 16 vCPUs (AMD EPYC).", "Together these used 64 vCPU-minutes."]}}